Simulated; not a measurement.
{"formula": "AuSbO3", "space_group": "C2/m", "property": "point defect", "of": {"defect": "interstitial Sb"}, "method": {"name": "r²SCAN supercell at one k-point, searched from several starting structures in PBEsol, corrected for its size, and set against HSE06's band edges", "program": "VASP 6.6.1, with our DFT code for the band edges and the permittivity, and pydefect 0.10.1 for the correction", "known_error": "This sort of defect wasn't checked systematically, but donors' levels deeper than 0.1 eV were 0.4 eV from measured ones on average, and anion vacancies' 0.6 eV; formation energies were 0.5 eV off for Schottky and Frenkel pairs, nearly all in halides, and a like calculation of neutral oxygen vacancies was 0.8 eV off; those tests had no host whose gap r²SCAN closes."}, "notes": ["Charges from +3 to +1 were calculated, in a supercell of 60 atoms whose images lie 9.5 Å apart. There, at one mean-value k-point, away from Γ, VASP relaxed 14 defect structures with PBEsol, and then, with r²SCAN, the best at each charge that the defect held. A relaxation stops, often at its first step in the second functional, once it is predicted to gain under 4 meV more in the first or 8 meV in the second, and that gain is counted. One that runs out of steps may have up to 50 meV left. The size correction (after Kumagai and Oba) uses a static permittivity of 5.7 to 7.8 by axis, from our DFT code's perturbation theory with r²SCAN. That functional gives this crystal next to no gap, so the permittivity is a rough one, from a coarse k-mesh that avoids the points of high symmetry, and with the response to a field in HSE06."], "caution": "Some of these results are doubtful; see the notes after them.", "structure": {"cell": {"a": 5.394, "b": 9.218, "c": 6.471, "beta": 105.76}, "sites": [["Au", "4g", 0, 0.1813, 0], ["Sb", "4h", 0, 0.34, 0.5], ["O", "4i", 0.4458, 0, 0.6832], ["O", "8j", 0.1294, 0.1893, 0.329]], "relaxed_in": "r²SCAN", "starting_structure": "a calculated one from the Open Quantum Materials Database"}, "values": {"stable_charges": null, "transition_levels": null, "formation_energy_with_fermi_level_at_valence_band_top_eV": null, "formation_energy_with_fermi_level_in_mid_gap_eV": null}, "ground_state": {"method": "r²SCAN", "program": "our DFT code", "energy_above_hull_meV_per_atom": 40, "magnetic_order": "none"}, "notes_on_the_results": {"notes": ["The band edges are HSE06's, by our DFT code, 0.5 eV apart. Aligned by the mean electrostatic potential, HSE06's valence-band top lies 0.40 eV below r²SCAN's, and its conduction-band bottom 0.11 eV above r²SCAN's, whose gap is 0.01 eV with the supercell's settings. Since its bands meet or nearly do, r²SCAN's edges needn't be the same states as HSE06's, so whatever rests on them is rough. Spin–orbit coupling is left out, and may narrow that gap by up to a few tenths of an eV. Unless it is said below, a deep level stays put while those edges move, so its depth changes by that edge's shift.", "The defect's levels aren't settled, since the perfect crystal itself gains by the distortion that the defect sets off.", "What follows is what came out all the same, and none of it is settled. Started from the distortion around one of the defect's states, the perfect supercell falls by 0.14 eV in PBEsol, and each state's energy may hold a gain of that kind. As the Fermi level rises through the gap, the defect's charge goes from +3 to +2, then +1, then 0. (+3/+2) isn't settled: at a charge of +2, not every starting structure settled in the search for a distortion that traps its electron. (+2/+1) isn't settled: at a charge of +2, not every starting structure settled in the search for a distortion that traps its electron. (+1/0) isn't settled: at a charge of +1, a further electron may well be held like the one before it, but this method can't show by how much. It isn't known whether the defect can turn negative.", "At a charge of +3, it has 4 O at 2.22 to 2.53 Å, and one Au atom has moved 3.2 Å away from it.", "Formation energy, not settled: 5.10 eV with the Fermi level in mid-gap (4.32 eV at the valence-band top and 5.13 eV or less at the conduction-band bottom), with a chemical potential, counted from the element at 0 K, of −4.35 eV for Sb, in equilibrium with elemental Au, solid Au₂O₃ from the Materials Project and solid Sb₂O₅. By these energies the crystal can't form from O₂ at 1000 K and 1 bar (−1.10 eV for O), so, of the growths that its competing phases allow, the one that needs the least of that gas is taken, whether or not it is the best. These energies put the crystal 40 meV per atom above its competing phases of other formulas, so it is taken as level with them, which narrows the chemical potentials' range or fixes them.", "The search stops at a charge of +3, though the defect has more electrons to lose. So a level may be missing, and the formation energy too high where the Fermi level is low.", "These further numbers aren't settled. States at a charge of +2 and +1 aren't counted, since some of the charge is in a band. If they are counted, then by r²SCAN's own states, at +3, +2 and +1, (+3/+2) lies 0.00 eV inside the valence band, (+2/+1) lies 0.26 eV inside the conduction band and the charge is +2 throughout the gap. A carrier in a wide orbital is counted from its band edge there, and moves with it from r²SCAN to HSE06. The energy of so spread an electron depends on the cell. At its one k-point, the perfect crystal's lowest empty level lies 0.55 eV above the conduction-band bottom. The formation energy in mid-gap is then 4.84 eV, under the conditions of growth that favour the defect most.", "Only its likeliest places were calculated, so a lower one may have been missed. At a charge of +3 it has pushed one Au so far that it may have taken that atom's site, and left that atom as the interstitial. The two may then cost less apart. Only the nearest neighbours are listed, so longer bonds may be left out.", "The remaining notes are on the crystal's structure and ground state.", "The ground state's bands, in r²SCAN, touch or overlap only slightly, and that functional can close a real gap."]}, "run_times": {"this_property": ["Our DFT code, r²SCAN single point, 2 runs (10 atoms): 5 s (63 k-points) and 9 s (245 k-points) on 4 vCPUs.", "Our DFT code, r²SCAN single point with band energies, 5 runs (10 atoms): from 8 s (180 k-points, bands at 27 k-points) to 2.7 min (180 k-points, bands at 1,373 k-points) on 4 vCPUs, summing to 3.4 min.", "Our DFT code, HSE06 single point with band energies, 2 runs (10 atoms, 100 k-points): 52 s (bands at 4 k-points) and 2.2 min (bands at 5 k-points) on 16 vCPUs.", "Our DFT code, r²SCAN DFPT permittivity and Born charges with their ground state (10 atoms, 48 k-points): 2.4 min on 4 vCPUs (AMD EPYC 9R45).", "Our DFT code, HSE06 DFPT permittivity and Born charges with their ground state (10 atoms, 48 k-points): 12 min on 16 vCPUs (AMD EPYC).", "Our DFT code, r²SCAN DFPT Γ-point phonons with their ground state (10 atoms, 48 k-points): 20 s on 16 vCPUs (AMD EPYC).", "pydefect, finite-size charge corrections, 17 runs: 2 to 3 s each on 4 vCPUs, summing to 40 s.", "Its runs, timed or not, include those on the perfect crystal, and any on an element, but not those behind its hull of competing phases."]}}